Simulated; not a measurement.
{"formula": "TbCo2B2", "space_group": "I4/mmm", "property": "orbital make-up of the electronic states", "method": {"name": "r²SCAN, with Löwdin's projections of the states", "program": "our DFT code", "known_error": "In our tests on 61 crystals, our DFT code and VASP agreed within 0.05 eV on a centre and 1 point on a share nine times in ten, but another choice of orbitals often changes a share by 10 to 60% of itself, and typically moves a centre by 0.1 eV, or by 0.3 for an early metal's d and 0.7 for a metal's p."}, "notes": ["Our DFT code projects the states on free atoms' orbitals, made orthogonal by Löwdin's method, and our own script averages over energy, so counts and shares are approximate.", "A shell's centre is the mean energy of the middle 80% of its filled states, over all its element's atoms, and its marks are the means around their 10% and 90% points. Its count includes its share of the bonds, so a formally empty shell has one too.", "Energies are from the Fermi level, and states are counted down to −12 eV, or −17 for Tb 5d and B 2p. A shell may have gaps between its marks, so its centre is a mean and needn't be a level. Weight in a distant band can pull a mark far out, and the centre too.", "Densities of states are of both spins, and are converged to about 5%, except beside narrow peaks and in dips. Those at the Fermi level are averaged over about 0.1 eV, so beside a steep edge they take in its tail.", "The rest of the states lies in shells that aren't named, such as most elements' outer s, or in no orbital, as between the atoms. Most metals' empty p shells aren't projected on, so their neighbours' counts and shares take in part of that weight.", "The d shell of Tb is wide enough to take in part of the neighbours' states, so its weight in the filled states and at the Fermi level can be too high.", "The remaining notes are on the crystal's structure and ground state.", "Tb is calculated as trivalent, with its 4f electrons held in the core, so their moment and levels are left out. Its PAW file is pslibrary's, regenerated with an added f projector that was set by agreement with VASP."], "caution": "The crystal's structure or ground state is in some doubt; see the notes after the results.", "values": {"filled_shells": {"Tb 5d": {"electrons_per_atom": 2.1, "centre_eV": -3.28, "lower_mark_eV": -8.0, "upper_mark_eV": -0.5}, "Co 3d": {"electrons_per_atom": 7.8, "centre_eV": -2.42, "lower_mark_eV": -4.7, "upper_mark_eV": -0.9}, "B 2p": {"electrons_per_atom": 2.5, "centre_eV": -3.53, "lower_mark_eV": -5.8, "upper_mark_eV": -1.5}}, "states_at_the_fermi_level_per_eV_per_atom": 0.29, "mean_states_per_eV_per_atom_in_ranges_from_the_fermi_level": {"−1.5 to 0 eV": 0.76, "−0.3 to 0 eV": 0.36, "0 to 0.3 eV": 0.28, "0 to 1.5 eV": 0.52}, "shares_at_the_fermi_level_percent": {"Co 3d": 49, "Tb 5d": 25, "B 2p": 19, "the rest": 7}, "states_at_the_fermi_level_per_eV_per_atom_of_its_element": {"Tb 5d": 0.35, "Co 3d": 0.35, "B 2p": 0.14}}, "structure": {"cell": {"a": 3.534, "c": 9.434}, "sites": [["Tb", "2a", 0, 0, 0], ["Co", "4d", 0, 0.5, 0.25], ["B", "4e", 0, 0, 0.3445]], "relaxed_in": "r²SCAN", "starting_structure": "a calculated one from the Materials Project"}, "ground_state": {"method": "r²SCAN", "program": "our DFT code", "energy_above_hull_meV_per_atom": 0, "magnetic_order_without_4f_moments": "none"}, "notes_on_the_results": {"notes": ["Within 1.5 eV of the Fermi level the density of states, per eV and atom and averaged over about 0.1 eV, is highest (1.52) at −1.00 eV. It stays above half of that from −1.88 to −0.83 eV, which reaches beyond those 1.5 eV. Within 1.5 eV of the Fermi level it is lowest (0.27) at +0.10 eV.", "The remaining notes are on the crystal's structure and ground state.", "Learned potentials relaxed some other structures of this formula and put them higher, and DFT didn't calculate them, so one may still be lower."]}, "run_times": {"this_property": ["Our DFT code, r²SCAN single point with density of states (5 atoms, 11×11×11 k-mesh, 20×20×20 k-mesh for the density of states): 28 s on 4 vCPUs (AMD EPYC)."]}}